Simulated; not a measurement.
{"formula": "Cs3AuGe4", "space_group": "Pmmn", "property": "effective masses", "method": {"name": "r²SCAN without spin–orbit coupling or phonons, as the bare bands' conductivity masses, averaged over each edge's carriers at 300 K", "program": "The DFT code and BoltzTraP2 26.3.1", "known_error": "In our tests against HSE06 with spin–orbit coupling, r²SCAN's mean masses were 8% off for the electrons of 12 semiconductors and 13% off for the holes of nine, which were mostly too light."}, "notes": ["A carrier's mass is the harmonic mean over directions.", "The distance to the next band is the least at one k-point, among the states within 0.1 eV of the edge.", "Spin–orbit coupling on its heavy atoms can change the masses markedly.", "Values are capped at 50 mₑ. A heavier mass is only rough, and the interpolation's noise can make it far too light.", "Coordinates of k are in the reciprocal axes of the conventional cell.", "The remaining notes are on the crystal's structure and ground state.", "In an intermetallic compound, boride, carbide or silicide of a transition metal, the gap in r²SCAN can be too wide as well as too narrow.", "With spin–orbit coupling a gap in r²SCAN is usually too narrow, so it needn't be nearer the real one than the gap without."], "values": {"electron_mass_mₑ": 0.68, "electron_masses_by_direction_mₑ": {"along c": 0.41, "along a": 1.0, "along b": 1.0}, "electron_density_of_states_mass_mₑ": 1.2, "effective_density_of_conduction_states_at_300_K_per_cm3": 3.3e+19, "conduction_bottom_at": "zone-boundary point k = (0.5, 0.5, 0)", "distance_to_the_next_conduction_band_eV": 0.0, "hole_mass_mₑ": 0.53, "hole_masses_by_direction_mₑ": {"along c": 0.2, "along a": 1.4, "along b": "over 50"}, "hole_density_of_states_mass_mₑ": 3.6, "effective_density_of_valence_states_at_300_K_per_cm3": 1.7e+20, "valence_top_at": "near k = (0.25, 0.37, 0)", "distance_to_the_next_valence_band_eV": 0.0}, "structure": {"origin_choice": 2, "cell": {"a": 7.268, "b": 13.158, "c": 6.162}, "sites": [["Cs", "2a", 0.25, 0.25, 0.0675], ["Cs", "4e", 0.25, 0.0159, 0.6572], ["Au", "2b", 0.25, 0.75, 0.8027], ["Ge", "4e", 0.25, 0.6461, 0.1658], ["Ge", "4f", 0.5636, 0.25, 0.564]], "relaxed_in": "r²SCAN", "starting_structure": "a measured one from the Crystallography Open Database"}, "ground_state": {"method": "r²SCAN", "program": "dft", "energy_above_hull_meV_per_atom": 0, "magnetic_order": "none"}, "notes_on_the_results": {"notes": ["Two bands meet at the conduction bottom.", "Holes, whose edge lies at a point near k = (0.25, 0.37, 0): 0.20 mₑ along c, 1.45 along a and 69 along b, with a harmonic mean of 0.53. Their density-of-states mass, with all bands and valleys, is 3.60 mₑ. Two bands meet at the edge."]}, "run_times": {"this_property": ["r²SCAN single point with band energies, 6 runs (16 atoms, 18 k-points): from 10 s (bands at 27 k-points) to 53 s (bands at 320 k-points) on 16 vCPUs (AMD EPYC), summing to 4.0 min.", "r²SCAN single point with band energies (16 atoms, 18 k-points, bands at 1 k-point): 14 s on 4 vCPUs (AMD EPYC).", "BoltzTraP2, band interpolation and Boltzmann transport (16 atoms, 9 bands, 661 irreducible k-points): 11 s on 4 vCPUs (Intel Xeon).", "Together these used 65 vCPU-minutes."]}}